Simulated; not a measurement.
{"formula": "LiCo(SeO4)2", "space_group": "C2/m", "property": "orbital make-up of the electronic states", "method": {"name": "r²SCAN+U (U = 2.3 eV on Co), with Löwdin's projections of the states", "program": "our DFT code", "known_error": "In our tests on eleven compounds of Cr to Ni, VASP's U, which acts on other orbitals than our DFT code's, gave the d states 1 to 9 points more of the valence edge, in one made the lowest empty state another band's, and moved the d states' centre up by up to 0.4 eV and the anion's p down by up to 0.6 in the five where those were compared, while another choice of orbitals often changes a share by 10 to 60% of itself."}, "notes": ["Our DFT code projects the states on free atoms' orbitals, made orthogonal by Löwdin's method, and our own script averages over energy, so counts and shares are approximate.", "A shell's centre is the mean energy of the middle 80% of its filled states, over all its element's atoms, and its marks are the means around their 10% and 90% points. Its count includes its share of the bonds, so a formally empty shell has one too.", "What a shell has below the lowest energy that is counted, as in the 2s bands of N, O and F, is left out, so its count can be short.", "Energies are from the valence-band top, and states are counted down to −12 eV. A shell may have gaps between its marks, so its centre is a mean and needn't be a level. Weight in a distant band can pull a mark far out, and the centre too.", "The U lowers the filled states of the shell that it acts on and raises the empty ones, so these figures depend on its size.", "The shares of the highest filled and the lowest empty state are means over any states that are degenerate with them. Those within 0.3 eV can differ, since a flatter band nearby can outweigh that state.", "The rest of the states lies in shells that aren't named, such as most elements' outer s, or in no orbital, as between the atoms. Most metals' empty p shells aren't projected on, so their neighbours' counts and shares take in part of that weight.", "These states are calculated without spin–orbit coupling, which would split Se 4p.", "The remaining notes are on the crystal's structure and ground state.", "In our tests on oxides, the gap in r²SCAN with a U missed measured ones by 0.5 eV on average, and was about as often too wide as too narrow.", "r²SCAN+U can choose the wrong magnetic order, or give one to a crystal that really has none."], "caution": "The crystal's structure or ground state is in some doubt; see the notes after the results.", "values": {"filled_shells": {"Co 3d": {"electrons_per_atom": 6.8, "centre_eV": -4.79, "lower_mark_eV": -7.1, "upper_mark_eV": -1.3}, "Se 4p": {"electrons_per_atom": 1.4, "centre_eV": -5.57, "lower_mark_eV": -7.0, "upper_mark_eV": -2.9}, "O 2p": {"electrons_per_atom": 4.9, "centre_eV": -2.54, "lower_mark_eV": -6.6, "upper_mark_eV": -0.6}}, "shares_within_0.3_eV_of_the_valence_band_top_percent": {"O 2p": 95, "Co 3d": 3, "Se 4p": 1, "the rest": 2}, "shares_within_0.3_eV_of_the_conduction_band_bottom_percent": {"Co 3d": 74, "O 2p": 25, "Se 4p": 1, "the rest": 1}, "shares_of_the_highest_filled_state_percent": {"O 2p": 96, "Co 3d": 1, "Se 4p": 1, "the rest": 1}, "shares_of_the_lowest_empty_state_percent": {"Co 3d": 79, "O 2p": 19, "Se 4p": 1, "the rest": 1}}, "structure": {"cell": {"a": 8.104, "b": 5.437, "c": 6.488, "beta": 91.59}, "sites": [["Li", "2a", 0, 0, 0], ["Co", "2c", 0, 0, 0.5], ["Se", "4i", 0.3486, 0, 0.2614], ["O", "4i", 0.2379, 0, 0.4731], ["O", "4i", 0.2424, 0, 0.0496], ["O", "8j", 0.0284, 0.2536, 0.7269]], "relaxed_in": "r²SCAN+U (U = 2.3 eV on Co)", "starting_structure": "a calculated one, made by putting other elements into a structure from the Materials Project or the Crystallography Open Database and relaxing it with the learned potential PET-OMat"}, "ground_state": {"method": "r²SCAN+U", "program": "our DFT code", "energy_above_hull_meV_per_atom": 31, "magnetic_order": "antiferromagnetic", "kind_of_order_is_decided_in_this_method": false}, "notes_on_the_results": {"notes": ["The remaining notes are on the crystal's structure and ground state.", "The electrons with a U may settle in several states, and this is the lowest that a search found in this cell."]}, "run_times": {"this_property": ["Our DFT code, r²SCAN+U single point with density of states (24 atoms, 60 k-points, 648-point k-mesh for the density of states, spin-polarised): 95 s on 16 vCPUs (Intel Xeon)."]}}